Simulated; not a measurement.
{"formula": "CoNb2O6", "space_group": "Pbcn", "property": "refractive index and optical absorption", "method": {"name": "r²SCAN+U by independent particles, moved to HSE06's gap, without excitons, local fields, phonons or spin–orbit coupling", "program": "dft", "known_error": "We have no test on magnets, and in our tests on 54 other crystals with direct gaps over 1.2 eV, it missed the refractive index measured below the gap by 3% on average."}, "notes": ["In a magnet one shift for all transitions is crude, and those within an ion's own shell, which colour many such crystals, are missing.", "The onsets share the error of HSE06's gap. In our tests on 44 magnetic insulators of 3d metals, HSE06 missed the measured gap, mostly an edge of absorption, by 0.7 eV on average, and was usually too wide.", "Coordinates of k are in the reciprocal axes of the conventional cell.", "The remaining notes are on the crystal's structure and ground state.", "In our tests on oxides, the gap in r²SCAN with a U missed measured ones by 0.5 eV on average, and was about as often too wide as too narrow.", "r²SCAN+U can choose the wrong magnetic order, or give one to a crystal that really has none."], "caution": "The crystal's structure or ground state is in some doubt; see the notes after the results.", "structure": {"cell": {"a": 14.157, "b": 5.744, "c": 5.046}, "sites": [["Co", "4c", 0, 0.1588, 0.25], ["Nb", "8d", 0.1598, 0.3188, 0.7482], ["O", "8d", 0.0789, 0.1188, 0.907], ["O", "8d", 0.0958, 0.3947, 0.425], ["O", "8d", 0.2445, 0.3753, 0.0773]], "relaxed_in": "r²SCAN+U (U = 2.3 eV on Co)", "starting_structure": "a measured one from the Crystallography Open Database"}, "values": {"refractive_index_at_long_wavelengths": 2.28, "electronic_permittivity": 5.22, "refractive_index_at_589_nm": 2.37, "refractive_index_at_589_nm_by_polarisation": {"along a": 2.4, "along b": 2.3, "along c": 2.41}, "birefringence_at_long_wavelengths": 0.1, "birefringence_at_589_nm": 0.11, "abbe_number": 21, "onset_of_direct_absorption_at_1_per_μm_eV": 3.86, "onset_above_band_gap_eV": 0.22, "onset_of_direct_absorption_at_10_per_μm_eV": 4.27, "direct_absorption_at_589_nm_per_μm": 0, "efficiency_of_an_ideal_solar_cell_0.5_μm_thick_by_direct_absorption_percent": 0.3}, "ground_state": {"method": "r²SCAN+U", "program": "dft", "energy_above_hull_meV_per_atom": 0, "magnetic_order": "ferromagnetic", "kind_of_order_is_decided_in_this_method": false}, "notes_on_the_results": {"notes": ["Every transition is moved up by 0.76 eV, which makes the least direct gap 3.67 eV, as in HSE06. The band gap in HSE06 is 3.64 eV, and without phonons nothing is absorbed between the two.", "The transition across r²SCAN+U's least direct gap, at a point near k = (0, 0, 0.11), is forbidden or nearly so: its Kane energy 2|p|²/m is under 0.01 eV. The first transition at that point whose mean Kane energy is 1 eV or more lies 1.18 eV higher.", "Some polarisation reaches 1 per μm at 3.76 eV, and at 3.91 eV all of them do, a spread of 0.15 eV. By axis, it is first reached at 3.76 eV along a, 3.79 eV along b and 3.91 eV along c.", "Up to 11 eV, the mean ε₂, smoothed, has peaks of 7.5 at 6.3 eV and 5.4 at 9.8 eV.", "The remaining notes are on the crystal's structure and ground state.", "The magnetic order is undecided, since the lowest states are too close to rank with confidence.", "The gap depends on the order: in r²SCAN+U and on the same k-points, another state, with opposed spins and no net moment, has a gap that is 0.14 eV wider."]}, "run_times": {"this_property": ["HSE06 single point with band energies (36 atoms, 18 k-points, bands at 9 k-points, spin-polarised): 1.8 min on 16 vCPUs (AMD EPYC).", "r²SCAN+U single point with independent-particle optics, 2 runs (36 atoms, 96 k-points, spin-polarised): 83 s (1 k-point for the optics, 113 empty bands) and 28 min (155 empty bands) on 16 vCPUs (AMD EPYC).", "Together these used 8.4 vCPU-hours."]}}